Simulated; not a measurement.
{"subject": "Diffusion of one Ir adatom on Ir(111) with a quarter monolayer of C", "series": ["Adatoms on Ir(111) with a quarter monolayer of C, in which the adatom changes", "Ir adatoms on Ir(111), with a quarter monolayer of an adsorbate, in which the adsorbate changes"], "substrate": "The cell has Ir₆₄C₄ and one adatom, in 10.84 × 10.84 Å at 60°, and is 23.5 Å high. It was cut from the fcc crystal (a = 3.834 Å in r²SCAN+rVV10), with close-packed rows along x, and its lowest 32 atoms are held. The added element's arrangement is a chosen model, p(2×2) and begun in the fcc hollows, and wasn't compared with others, such as mixed, clustered or misfitted ones. The clean slab was relaxed in each semilocal method, also from one random shake, which found nothing lower by over 0.02 eV. The lowest site's slab was also relaxed without its adatom. It ended under that clean slab, by 1.12 eV in r²SCAN+rVV10 (with atoms moved by up to 1.6 Å), 1.15 eV in PBEsol (with atoms moved by up to 1.6 Å) and 1.03 eV in RPBE (with atoms moved by up to 1.6 Å). So there adsorption energies count from that reconstructed layer, which this cell's size may select, and whose arrangement the site may or may not share. The clean surface's other values, the changes from it and the names of places are of the first structure. No other reconstruction was tried, whatever the real face does.", "method": {"r²SCAN+rVV10": "Plane-wave PAW in the DFT code, with a cutoff of 570 eV (the middle of a smooth one), 3 × 3 k-points centred on Γ, Gaussian smearing of 0.15 eV extrapolated to zero, and a dipole correction. Spin is collinear, with a free moment. Each site and saddle is converged to 0.03 eV/Å on DFT's own forces, and each saddle's DFT curvature along its path is negative or nearly zero, unless a doubt says otherwise. Forces had an SCF tolerance of 1e-6 eV an atom, which is looser than the default. Each energy had the default, and the program's search for lower electronic states.", "PBEsol": "Converged in the same way at its own lattice constant (-0.1%), with a cutoff of 420 eV. Its points began at r²SCAN+rVV10's, and it had no search of its own for other sites or paths.", "RPBE": "Converged in the same way at its own lattice constant (+1.4%), with a cutoff of 420 eV. Its points began at r²SCAN+rVV10's, and it had no search of its own for other sites or paths.", "search": "The learned potential PET-MAD-S v1.6.0, corrected to this case's 80 r²SCAN+rVV10 points, proposed the structures. From 10 unlike places it found 36 sites and traced 204 paths between sites. Exchange with the surface's atoms isn't covered. Every energy here is DFT's, but which sites a saddle joins, and the stability of each point in other directions, rest on that corrected potential.", "left_out": "The energies have no zero-point or thermal part, and no spin–orbit coupling. The cell is neutral, and the surface has no defects but those named."}, "known_errors": ["No measurement on a strained, capped, alloyed or partly covered metal was compared. Against 87 measured barriers on flat faces, mostly of metals, r²SCAN+rVV10's median error is 26% (0.08 eV), more often too high than too low, which misses our mark of 20%. Between cases that share an adatom or a substrate and differ by over 0.1 eV, it has the right order in 169 of 186 pairs, with a mean error of 47% of the mean difference. The measurements have errors too, and those of different laboratories sometimes differ severalfold. On the 67 that all three have, the median errors are 25% in r²SCAN+rVV10, 26% in PBEsol and 19% in RPBE.", "Against 26 measured adsorption energies of metal atoms, nearly all on metals, r²SCAN+rVV10's median error is 26% (0.53 eV; always guessing the measured median gives 15%), and it binds too strongly in 21. That misses our mark of 10%.", "A harder search from other starts, begun on another potential, was made for 24 random cases of this sort. It changed none of 31 barriers by over 0.03 eV, and 2 more had a value in only one of the searches. Rearranged structures are only met by chance, and it met one over 0.1 eV below the usual search's lowest in 1 of those cases. In one its lowest site was 1.6 eV (20%) higher.", "In 15 random cases on flat metals, two more layers with a finer k-mesh and more vacuum changed barriers by a mean of 0.01 eV (2% of their mean size) and at most 0.03 eV, and adsorption energies by a mean of 0.04 eV (1% or less of their mean size) and at most 0.14 eV. In 1 case the larger cell gave no barrier. In one more the two cells' lowest sites were unlike structures, 2.8 eV apart.", "In 11 random cases on flat metals, a wider cell changed barriers by a mean of 0.01 eV (3% of their mean size) and at most 0.07 eV, and adsorption energies by a mean of 0.04 eV (1% of their mean size) and at most 0.11 eV. In one more the two cells' lowest sites were unlike structures, 1.1 eV apart."], "meanings": "An adsorption energy is from the clean slab and the free atom, and is negative where the atom binds. A barrier for hopping is the highest saddle on the lowest route that was found from the adatom's lowest site to a copy of it, less that site's energy. A structure counts as rearranged, and not as a site, if an atom of the slab has left its place, or if the adatom lies over 2 Å below where it would touch the slab from above (by covalent radii). The capping C isn't counted in that height, so a site may lie between the caps or under them. At a site the C may have moved to the next hollow, but not off the slab.", "doubts": ["Some of these results are doubtful; see the notes after them."], "energies_eV": {"barrier for hopping, in the easiest direction": {"r²SCAN+rVV10": 1.762, "PBEsol": 1.863, "RPBE": 1.584}, "adsorption energy": {"r²SCAN+rVV10": -6.564, "PBEsol": -7.374, "RPBE": -5.78}}, "agreement_between_methods": ["The barrier for hopping spans 0.279 eV among these 3 methods, or 16% of their mean size.", "The adsorption energy spans 1.594 eV among these 3 methods, or 24% of their mean size.", "They agree on the sign of each energy that more than one of them gives."], "rates_per_second": {"about": "At 25, 100, 250 and 400 °C, for crossing one copy of that saddle from the site that its barrier counts from, by transition-state theory with no tunnelling or recrossing. Every method takes r²SCAN+rVV10's prefactors, which treat the adatom alone, on a held slab, as a quantum harmonic oscillator. The prefactors haven't been checked against measurements, and an error of 0.1 eV in a barrier changes a rate 49-fold at 25 °C and 5.6-fold at 400 °C.", "hopping, in the easiest direction": {"prefactor": "5.0e12, 5.0e12, 5.0e12, 4.9e12 (from vibrations of 2.9, 5.3 and 5.4 THz at the site, and 2.9 and 5.8 THz across the saddle)", "r²SCAN+rVV10": "8.3e-18, 8.0e-12, 5.3e-5, 3.2e-1", "PBEsol": "1.6e-19, 3.4e-13, 5.6e-6, 5.6e-2", "RPBE": "8.5e-15, 2.0e-9, 2.7e-3, 6.8e0", "fastest_over_slowest": "5.2e4, 5.9e3, 4.9e2, 1.2e2"}}, "routes_in_r²SCAN+rVV10": {"barrier for hopping, in the easiest direction": "Routes of this height span the whole plane. On the corrected potential one of them has 8 moves, of 0.1, 1.5, 0.0, 1.5, 0.1, 0.0, 2.7 and 0.0 Å, and advances by (-5.4, 0.0) Å. A move of under 0.3 Å is the surface's own rearrangement, such as a dimer's flip."}, "sites_and_saddles_in_r²SCAN+rVV10": {"lowest site": {"nearest_neighbours_A": "1 C at 1.90, 1 C at 1.93, 1 Ir at 2.62, 1 Ir at 2.65, 1 Ir at 2.74", "height_over_the_clean_slab's_outermost_atom_A": 1.02, "most_displaced_atom_of_the_slab": "C, by 1.60 Å, with its neighbours 1 Ir at 1.92, 2 Ir at 1.93 Å", "adatom's_Bader_charge_e": 0.33, "adatom's_Hirshfeld_moment_muB": 0.0, "change_in_the_work_function_eV": -0.53, "atoms_around_the_adatom_A": "Ir 0.00 0.00 0.00; C 1.74 0.46 -0.62; C -1.58 0.69 -0.86; Ir 1.30 -0.93 -2.07; Ir -0.14 1.59 -2.12; Ir -1.53 -0.93 -2.08; Ir 2.53 1.49 -1.99; Ir -0.14 -3.15 -2.15; Ir -2.86 1.50 -2.06"}, "saddle of the hop": {"energy_over_the_lowest_site_eV": 1.762, "nearest_neighbours_A": "1 C at 1.80, 1 Ir at 2.49", "height_over_the_clean_slab's_outermost_atom_A": 1.29, "most_displaced_atom_of_the_slab": "C, by 1.55 Å, with its neighbours 2 Ir at 1.93, 1 Ir at 1.94 Å", "adatom's_Bader_charge_e": 0.21, "adatom's_Hirshfeld_moment_muB": 0.6, "cell's_moment_muB": 0.72, "change_in_the_work_function_eV": -0.64, "adatom's_rough_share_of_the_motion_along_the_path": 0.96, "atoms_around_the_adatom_A": "Ir 0.00 0.00 0.00; C -1.31 0.76 -0.97; Ir 0.34 -0.19 -2.46; Ir -1.07 2.19 -2.30; Ir -2.43 -0.17 -2.30; C 3.04 1.39 -1.30; C 0.31 -3.33 -1.30; Ir 1.62 2.20 -2.34; Ir -1.09 -2.51 -2.34; Ir 3.04 -0.24 -2.35; Ir 1.73 -2.52 -2.35"}, "other site 1": {"energy_over_the_lowest_site_eV": 0.022, "nearest_neighbours_A": "1 C at 1.90, 1 C at 1.92, 1 Ir at 2.63, 1 Ir at 2.65, 1 Ir at 2.72", "height_over_the_clean_slab's_outermost_atom_A": 1.02, "most_displaced_atom_of_the_slab": "C, by 1.60 Å, with its neighbours 1 Ir at 1.92, 1 Ir at 1.93, 1 Ir at 1.94 Å", "adatom's_Bader_charge_e": 0.33, "adatom's_Hirshfeld_moment_muB": 0.0, "change_in_the_work_function_eV": -0.53, "atoms_around_the_adatom_A": "Ir 0.00 0.00 0.00; C -1.73 0.45 -0.62; C 1.58 0.71 -0.84; Ir -1.34 -0.95 -2.06; Ir 0.13 1.59 -2.12; Ir 1.50 -0.91 -2.08; Ir -2.56 1.48 -1.99; Ir 0.10 -3.15 -2.15; Ir 2.84 1.51 -2.06"}}, "clean_surface": {"work_function_eV": {"r²SCAN+rVV10": 5.77, "PBEsol": 5.72, "RPBE": 5.51}, "top_layer's_d_band_centre_from_the_Fermi_level_eV": {"r²SCAN+rVV10": {"Ir": -2.41}}}, "free_atom": {"moment_muB": {"r²SCAN+rVV10": 3.0, "PBEsol": 3.0, "RPBE": 3.0}}, "notes_on_the_results": {"doubts": ["The search in r²SCAN+rVV10 stopped at its limit of paths or time, with rival routes untraced, so a barrier may be too high, and the direction that is called the easiest is only the easiest that was found.", "r²SCAN+rVV10 converged on a lower saddle than the one given, which the search's last paths don't include, so it may have missed a lower route."]}, "run_times": ["r²SCAN+rVV10 relaxation of a bulk metal in the DFT code (1 atoms): 12 s on 8 vCPUs (AMD EPYC).", "r²SCAN+rVV10 relaxation of a clean slab (68 atoms): 548 s on 16 vCPUs (AMD EPYC).", "search for sites and paths on the learned potential PET-MAD-S v1.6.0 (69 atoms): 6,990 s on 8 vCPUs (AMD EPYC).", "r²SCAN+rVV10 single points that steer the search in the DFT code, 14 runs (69 atoms): 78 to 870 s each on 16 vCPUs (AMD EPYC, Intel Xeon, Intel Xeon 6975P-C, Intel Xeon Platinum 8259CL, Intel Xeon Platinum 8488C).", "search for sites and paths on the learned potential PET-MAD-S v1.6.0, corrected to the DFT points so far, 10 runs (69 atoms): 2,682 to 15,460 s each on 16 vCPUs (AMD EPYC, Intel Xeon).", "r²SCAN+rVV10 points that settle a minimum, and its search for lower states, in the DFT code, 2 runs (69 atoms): 851 to 1,780 s each on 16 vCPUs (AMD EPYC, Intel Xeon).", "r²SCAN+rVV10 points that settle a saddle, and its search for lower states, in the DFT code, 11 runs (69 atoms): 788 to 4,076 s each on 16 vCPUs (AMD EPYC, AMD EPYC 9755, Intel Xeon, Intel Xeon 6975P-C, Intel Xeon Platinum 8259CL).", "r²SCAN+rVV10 single point of a clean slab, with the search for lower states, in the DFT code (68 atoms): 1,200 s on 16 vCPUs (Intel Xeon).", "r²SCAN+rVV10 states of a free atom in the DFT code (1 atoms): 242 s on 8 vCPUs (AMD EPYC).", "r²SCAN+rVV10 single points for the adatom's vibrations in the DFT code, 2 runs (69 atoms): 549 to 1,053 s each on 16 vCPUs (Intel Xeon).", "PBEsol relaxation of a bulk metal in the DFT code (1 atoms): 8 s on 8 vCPUs (AMD EPYC).", "PBEsol relaxation of a clean slab, 2 runs (68 atoms): 50 to 754 s each on 16 vCPUs (Intel Xeon).", "PBEsol single point of a clean slab, with the search for lower states, in the DFT code (68 atoms): 296 s on 16 vCPUs (Intel Xeon).", "PBEsol states of a free atom in the DFT code (1 atoms): 30 s on 8 vCPUs (AMD EPYC).", "PBEsol points that settle a minimum, and its search for lower states, in the DFT code, 2 runs (69 atoms): 389 to 482 s each on 16 vCPUs (AMD EPYC).", "PBEsol points that settle a saddle, and its search for lower states, in the DFT code (69 atoms): 394 s on 16 vCPUs (AMD EPYC).", "RPBE relaxation of a bulk metal in the DFT code (1 atoms): 9 s on 8 vCPUs (AMD EPYC).", "RPBE relaxation of a clean slab, 2 runs (68 atoms): 33 to 386 s each on 16 vCPUs (AMD EPYC).", "RPBE single point of a clean slab, with the search for lower states, in the DFT code (68 atoms): 338 s on 16 vCPUs (Intel Xeon 6975P-C).", "RPBE states of a free atom in the DFT code (1 atoms): 49 s on 8 vCPUs (AMD EPYC).", "RPBE points that settle a minimum, and its search for lower states, in the DFT code, 2 runs (69 atoms): 1,056 to 1,971 s each on 16 vCPUs (Intel Xeon).", "RPBE points that settle a saddle, and its search for lower states, in the DFT code (69 atoms): 1,007 s on 16 vCPUs (Intel Xeon).", "r²SCAN+rVV10 relaxation of a clean slab (68 atoms): 15 s on one H100.", "r²SCAN+rVV10 single point of a clean slab, with the search for lower states, in the DFT code (68 atoms): 40 s on one H100.", "PBEsol relaxation of a clean slab (68 atoms): 50 s on one H100.", "PBEsol single point of a clean slab, with the search for lower states, in the DFT code (68 atoms): 20 s on one H100.", "RPBE relaxation of a clean slab (68 atoms): 12 s on one H100.", "RPBE single point of a clean slab, with the search for lower states, in the DFT code (68 atoms): 20 s on one H100."]}